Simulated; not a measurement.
{"formula": "FePt6Cu", "space_group": "P4/mmm", "property": "relaxed structure and formation energy", "method": {"name": "r²SCAN", "program": "our DFT code", "known_error": "On magnetic metals in our tests, it missed measured formation enthalpies by 0.08 eV per atom and volumes by 2% on average. Its competing phases and elements may have used any of our builds. Put on one zero, their energies agreed within 0.13 meV per atom in nine of ten, but about one magnetic run in fifty ended in another state."}, "notes": ["A learned potential took the relaxation's first steps, and DFT finished it. No distortion of lower symmetry was looked for, except any that an order of spins or orbitals brings, so the crystal may be unstable against one.", "The values with spin–orbit coupling rest on a further run, with no atom moved and the spins started along c. All the others leave it out. In our tests on six compounds, our DFT code and VASP differed by 0.01 eV per atom on average in the coupling's effect on the formation energy.", "The hull is built from a list of measured and predicted phases of these elements, in the same method. Most of those were relaxed by a learned potential and then loosely by DFT, which in a few left the potential's cell as it was.", "In our tests the cohesive energies of 22 transition metals missed by 0.4 eV per atom on average, and a compound carries its elements' errors in proportion.", "The states at the Fermi level are averaged over about 0.1 eV.", "A label such as Pt1 counts that element's sites, in the structure's order.", "The formation energy is relative to ferromagnetic bcc Fe, fcc Pt and fcc Cu.", "Our list of phases has no other structure of this formula, so none was compared.", "r²SCAN puts the magnetic metals Cr, Fe and Co too low in energy beside many of their compounds, so one that has been made can seem unstable, most of all where that element is among its competing phases. In our tests, the formation energies of CoSb, Co₂P, Zr₂Co, HfCo₂, FeGe, FeSi and Cr₃Si lay about 0.1 to 0.2 eV per atom above measured ones, but those of Pt's alloys with Cr or Fe (CrPt₃, FePt, FePt₃ and Fe₃Pt) lay about as far below.", "r²SCAN can give a metal moments that are too large, or that the real one lacks, and can choose the wrong order."], "structure": {"cell": {"a": 3.886, "c": 7.702}, "sites": [["Fe", "1a", 0, 0, 0], ["Pt", "1c", 0.5, 0.5, 0], ["Pt", "1d", 0.5, 0.5, 0.5], ["Pt", "4i", 0, 0.5, 0.2486], ["Cu", "1b", 0, 0, 0.5]], "relaxed_in": "r²SCAN", "before_relaxation": {"source": "a calculated one from the Alexandria database", "space_group": "P4/mmm", "cell": {"a": 3.916, "c": 7.781}, "sites": [["Fe", "1a", 0, 0, 0], ["Pt", "1c", 0.5, 0.5, 0], ["Pt", "1d", 0.5, 0.5, 0.5], ["Pt", "4i", 0, 0.5, 0.2483], ["Cu", "1b", 0, 0, 0.5]]}}, "values": {"formation_energy_eV_per_atom": -0.224, "energy_above_hull_meV_per_atom": 0, "cohesive_energy_eV_per_atom": 5.55, "band_gap_eV": 0.0, "states_at_fermi_level_per_eV_per_atom": 0.82, "unenhanced_sommerfeld_coefficient_mJ_per_K2_per_mol_of_atoms": 1.92, "density_g_per_cm3": 18.42, "volume_Å3_per_atom": 14.54, "magnetic_order": "ferromagnetic", "kind_of_order_is_decided_in_this_method": true, "net_moment_μB_per_formula_unit": 4.63, "formation_energy_with_spin_orbit_eV_per_atom": -0.208, "band_gap_with_spin_orbit_eV": 0.0, "states_at_fermi_level_with_spin_orbit_per_eV_per_atom": 0.83, "dimensions_of_bonding": 3, "is_polar": false, "nearest_neighbours_Å": {"Fe–Pt": 2.73, "Pt–Pt": 2.73, "Pt–Cu": 2.74}, "neighbours": {"Fe": "12 Pt (8 at 2.73 and 4 at 2.75 Å) [cuboctahedron]", "Pt1": "8 Pt at 2.73 Å and 4 Fe at 2.75 Å [cuboctahedron]", "Pt2": "8 Pt at 2.74 Å and 4 Cu at 2.75 Å [cuboctahedron]", "Pt3": "2 Fe at 2.73 Å, 8 Pt (2 at 2.73, 2 at 2.74 and 4 at 2.75 Å) and 2 Cu at 2.74 Å [cuboctahedron]", "Cu": "12 Pt (8 at 2.74 and 4 at 2.75 Å) [cuboctahedron]"}, "shortest_distances_of_other_pairs_Å": {"Fe–Cu": 3.85, "Fe–Fe": 3.89, "Cu–Cu": 3.89}, "lowest_mixture_of_other_formulas": [{"formula": "Pt3Cu", "space_group": "Cmmm", "share_of_atoms": 0.5, "formation_energy_eV_per_atom": -0.141, "structure_is_from": "Alexandria"}, {"formula": "FePt3", "space_group": "Pm-3m", "share_of_atoms": 0.5, "formation_energy_eV_per_atom": -0.297, "structure_is_from": "the Materials Project"}], "energy_above_that_mixture_meV_per_atom": -5}, "measured": ["Measured on FeCuPt6 (alloy, Pm-3m): saturation moment per atom 0.5125 μB (5 K, SQUID magnetization at 5 T)."], "notes_on_the_results": {"notes": ["The relaxed crystal is itself among the listed phases, one from Alexandria."]}, "run_times": {"relaxation_and_ground_state": ["The learned potential PET-OMat, first guess at the structure, which DFT may not use (8 atoms): 9 s on 4 vCPUs (AMD EPYC).", "Our DFT code, r²SCAN single point, 10 runs: from 6 s (8 atoms, 72 k-points, spin-polarised) to 28 s (16 atoms, 196 k-points, spin-polarised, light settings) on 4 vCPUs, summing to 2.8 min.", "Our DFT code, r²SCAN single point, 4 runs (spin-polarised): from 10 s (16 atoms, 150 k-points, light settings) to 36 s (16 atoms, 400 k-points) on 16 vCPUs, summing to 88 s.", "Our DFT code, r²SCAN relaxation, 4 runs (spin-polarised, 4 steps): from 10 s (8 atoms, 384 k-points) to 38 s (16 atoms, 400 k-points) on 16 vCPUs (AMD EPYC), summing to 91 s.", "Our DFT code, r²SCAN single point with band energies (8 atoms, 810 k-points, bands at 175 k-points, spin-polarised): 12 s on 16 vCPUs (AMD EPYC).", "Our DFT code, r²SCAN single point with density of states (8 atoms, 216 k-points, 1,728-point k-mesh for the density of states, spin-polarised): 12 s on 16 vCPUs (AMD EPYC).", "Our DFT code, r²SCAN+SOC single point with density of states (8 atoms, 216 k-points, 1,728-point k-mesh for the density of states): 29 s on 16 vCPUs (AMD EPYC).", "Together these used 74 vCPU-minutes."]}}